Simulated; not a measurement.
{"material": "amorphous Zn₆₁Sn₃₉ oxide", "family": "amorphous oxide semiconductors", "design": {"base": "Sn", "second": "Zn", "second_percent": 61, "third": null, "third_percent": 0, "fourth": null, "fourth_percent": 0}, "nominal_atomic_percent": {"O": 58.16, "Sn": 16.32, "Zn": 25.52}, "method": "One cell of this glass, which learned potentials quenched from the melt and DFT then relaxed. One cell's values scatter about the glass's. Springs kept the hot anions from pairing. So fast a quench leaves more disorder than a real glass has, and the composition may really crystallise or unmix. VASP then calculated the cells in r²SCAN+rVV10 at one k-point, without spin. A cell counts as relaxed if no force is over 0.15 eV/Å. A learned potential proposes how the ions follow a strain or a field, and directions in which it slides are pinned. That can leave one cell's modulus a fifth too high. The moduli are Voigt's averages, an upper bound. Neighbours are counted within 1.32 times the cation's usual distance to its three nearest anions, and their means are over the cations. The mean bond length averages each kind of bond's median. The formation energy is from the elements' crystals and molecules, whose runs had their own cutoff and k-meshes, with no correction. The electrons' responses are plain r²SCAN's. ε∞ is from our DFT code, by perturbation theory on a 3×3×3 mesh, with the cells as VASP had relaxed them. The ions' part of κ is VASP's, with Born charges from a finite field at one k-point. The spectrum is VASP's, of independent electrons on a 3×3×3 mesh, with the empty bands raised by HSE06's shift. Tauc's line is fitted where α is 30,000 to 200,000 per cm, and no gap is given where it ends well below the cells' lowest transitions. The index is at 633 nm, from our DFT code's ε∞, with that spectrum's dispersion.", "check_against_measurements": {"summary": "Against measurements on dense films and bulk glasses of oxides and oxynitrides, this method's mean error, and its root-mean-square error in a change, were: density 1% low and 5% (45 cases); Young's modulus 18% low and 21% (29 cases); index 1% high and 3% (34 cases); dielectric constant κ 3% low and 37% (76 cases); Tauc gap 13% low and 23% (31 cases, and 1 with no value). Over amorphous materials of all sorts, they were 1% high and 2% for 50 bond lengths, and 1% high and 13% for 53 coordination numbers. No formation energy or thermal conductivity was compared. Those cases had ε∞ from VASP's finite field at one k-point, so the index and κ with our DFT code's ε∞ haven't been compared with measurements.", "properties": {"density": {"bar": "met", "least_change_taken_as_resolved": "12%"}, "Young's modulus": {"bar": "missed, with an error in a change of 21% (23% among films), against a bar of 11% and 64% for predicting no change", "least_change_taken_as_resolved": "26%"}, "refractive index": {"bar": "missed, with an error in a change of 4.1% among films, against a bar of 3.5% and 19% for predicting no change", "least_change_taken_as_resolved": "7%"}, "dielectric constant κ": {"bar": "missed, with an error in a change of 37% (45% among films), against a bar of 15% and 90% for predicting no change", "least_change_taken_as_resolved": "57%"}, "mean bond length": {"bar": "missed, with an error in a change of 2.7% among films, against a bar of 2% and 22% for predicting no change", "least_change_taken_as_resolved": "4%"}, "mean coordination number": {"bar": "missed, with an error in a change of 13% (15% among films), against a bar of 10% and 69% for predicting no change", "least_change_taken_as_resolved": "17%"}}}, "atoms_in_the_cell": {"O": 57, "Sn": 16, "Zn": 25}, "density_g_per_cm3": 6.154, "youngs_modulus_gpa": 103.842, "mean_coordination": 4.976, "mean_bond_length_angstrom": 2.03, "formation_energy_ev_per_atom": -1.66, "static_dielectric_constant": 13.67, "refractive_index": 2.13, "bulk_modulus_gpa": 111.614, "shear_modulus_gpa": 38.605, "electronic_dielectric_constant": 4.288, "hse06_gap_between_levels_at_gamma_ev": 2.294, "failures": [], "structure_from_the_learned_potential": {"cubic_cell_side_angstrom": 10.644, "positions_angstrom": {"O": [[9.808, 6.518, 9.251], [8.849, 0.373, 9.428], [7.492, 2.843, 2.299], [7.35, 1.331, 4.373], [4.427, 3.538, 8.502], [8.481, 6.437, 3.212], [5.665, 2.678, 5.866], [0.243, 10.072, 6.231], [1.271, 4.872, 9.817], [0.781, 7.164, 6.421], [9.319, 3.143, 10.287], [9.812, 0.66, 2.625], [8.187, 1.884, 7.143], [6.752, 10.532, 1.202], [9.165, 9.09, 3.843], [2.735, 1.84, 9.731], [0.037, 6.366, 1.123], [4.216, 10.352, 0.045], [4.255, 4.454, 0.42], [2.92, 5.41, 7.021], [9.063, 8.529, 1.122], [7.948, 4.068, 4.892], [0.678, 8.801, 9.267], [9.899, 3.831, 2.657], [7.285, 5.498, 0.729], [2.987, 7.179, 9.302], [2.771, 5.99, 1.82], [0.859, 0.412, 0.441], [3.294, 7.029, 4.373], [8.139, 6.855, 6.497], [4.787, 2.388, 2.747], [9.473, 4.617, 7.23], [6.26, 2.411, 10.281], [5.578, 8.164, 7.033], [0.546, 6.201, 3.71], [2.718, 2.301, 6.322], [1.939, 3.224, 2.47], [0.168, 1.796, 8.066], [5.506, 5.361, 6.507], [2.628, 10.258, 8.199], [3.966, 9.284, 3.15], [5.851, 0.407, 8.284], [5.291, 7.508, 1.443], [6.312, 7.893, 4.127], [1.818, 0.837, 3.72], [10.36, 1.832, 4.964], [3.266, 8.318, 6.575], [5.463, 6.311, 9.279], [0.994, 8.804, 3.187], [5.042, 10.453, 5.662], [7.726, 8.539, 9.483], [7.934, 9.81, 6.499], [7.347, 4.245, 8.59], [0.643, 4.202, 5.321], [5.586, 4.948, 3.29], [2.118, 8.369, 0.746], [3.229, 4.235, 4.622]], "Sn": [[8.997, 2.232, 3.531], [10.059, 7.602, 2.624], [2.694, 7.829, 2.609], [2.311, 10.007, 10.173], [1.866, 5.894, 5.318], [6.694, 0.81, 6.295], [0.187, 10.371, 4.276], [5.824, 4.4, 9.835], [6.199, 3.127, 3.949], [1.092, 6.904, 10.082], [6.561, 6.492, 2.592], [7.475, 4.911, 6.711], [4.255, 6.79, 7.721], [4.109, 3.798, 6.525], [1.812, 2.706, 4.529], [4.617, 8.585, 4.995]], "Zn": [[7.337, 8.294, 7.688], [6.955, 10.322, 9.838], [6.022, 1.702, 1.442], [2.039, 1.479, 7.903], [8.2, 6.928, 10.412], [4.624, 1.475, 9.49], [1.515, 1.446, 1.853], [1.455, 8.866, 7.17], [9.63, 5.037, 4.234], [9.503, 0.275, 7.398], [4.092, 6.524, 0.218], [3.834, 4.22, 2.412], [9.919, 6.579, 7.295], [8.361, 10.067, 2.139], [9.586, 9.295, 10.001], [7.907, 2.305, 9.059], [10.088, 4.497, 9.156], [2.804, 3.765, 9.809], [1.0, 4.906, 2.035], [10.425, 1.57, 9.983], [5.113, 9.486, 1.547], [4.414, 9.889, 7.516], [8.593, 4.089, 1.176], [7.94, 8.331, 5.114], [10.061, 2.891, 6.636]]}}, "structure_relaxed_by_dft": {"cubic_cell_side_angstrom": 10.626, "positions_angstrom": {"O": [[9.789, 6.511, 9.235], [8.826, 0.377, 9.41], [7.473, 2.836, 2.292], [7.343, 1.321, 4.362], [4.416, 3.516, 8.496], [8.46, 6.436, 3.211], [5.668, 2.683, 5.864], [0.25, 10.062, 6.226], [1.27, 4.863, 9.811], [0.774, 7.158, 6.395], [9.307, 3.142, 10.28], [9.814, 0.67, 2.607], [8.182, 1.89, 7.128], [6.736, 10.509, 1.206], [9.156, 9.088, 3.838], [2.723, 1.818, 9.738], [0.033, 6.365, 1.118], [4.233, 10.313, 0.013], [4.253, 4.44, 0.429], [2.907, 5.393, 7.011], [9.046, 8.511, 1.12], [7.933, 4.061, 4.878], [0.676, 8.792, 9.234], [9.878, 3.833, 2.65], [7.257, 5.492, 0.732], [2.973, 7.178, 9.271], [2.751, 5.976, 1.802], [0.848, 0.381, 0.442], [3.309, 6.999, 4.348], [8.114, 6.842, 6.477], [4.765, 2.368, 2.758], [9.463, 4.616, 7.209], [6.256, 2.408, 10.269], [5.561, 8.165, 7.044], [0.544, 6.191, 3.704], [2.726, 2.283, 6.309], [1.928, 3.208, 2.455], [0.167, 1.805, 8.064], [5.492, 5.358, 6.501], [2.637, 10.242, 8.174], [3.952, 9.288, 3.146], [5.852, 0.426, 8.261], [5.248, 7.492, 1.46], [6.292, 7.874, 4.126], [1.832, 0.822, 3.718], [10.34, 1.819, 4.957], [3.245, 8.288, 6.533], [5.441, 6.295, 9.266], [1.006, 8.785, 3.193], [5.037, 10.442, 5.648], [7.703, 8.522, 9.48], [7.927, 9.792, 6.491], [7.338, 4.244, 8.575], [0.658, 4.186, 5.311], [5.578, 4.938, 3.287], [2.12, 8.359, 0.738], [3.243, 4.217, 4.608]], "Sn": [[8.985, 2.232, 3.523], [10.044, 7.593, 2.626], [2.701, 7.816, 2.596], [2.317, 9.993, 10.146], [1.868, 5.891, 5.303], [6.69, 0.813, 6.283], [0.191, 10.356, 4.271], [5.822, 4.395, 9.828], [6.186, 3.118, 3.938], [1.086, 6.896, 10.06], [6.543, 6.486, 2.588], [7.461, 4.897, 6.695], [4.244, 6.777, 7.704], [4.102, 3.788, 6.517], [1.827, 2.694, 4.514], [4.602, 8.579, 4.981]], "Zn": [[7.335, 8.27, 7.682], [6.929, 10.3, 9.822], [5.998, 1.691, 1.44], [2.033, 1.482, 7.89], [8.202, 6.928, 10.424], [4.622, 1.487, 9.462], [1.493, 1.428, 1.851], [1.447, 8.856, 7.166], [9.613, 5.033, 4.24], [9.489, 0.275, 7.381], [4.072, 6.51, 0.212], [3.821, 4.214, 2.408], [9.896, 6.575, 7.277], [8.349, 10.063, 2.131], [9.57, 9.284, 9.981], [7.9, 2.3, 9.046], [10.068, 4.488, 9.134], [2.794, 3.746, 9.824], [0.985, 4.881, 2.007], [10.4, 1.563, 9.984], [5.101, 9.476, 1.548], [4.418, 9.877, 7.51], [8.572, 4.088, 1.177], [7.924, 8.321, 5.099], [10.059, 2.889, 6.621]]}}, "run_times": ["r²SCAN response to a field in our DFT code, 4 runs (98 atoms): 26 to 34 s each on one H100."]}